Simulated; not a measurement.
{"formula": "LaGaOS2", "space_group": "Pbcm", "property": "effective masses", "method": {"name": "r²SCAN without spin–orbit coupling or phonons, as the bare bands' conductivity masses, averaged over each edge's carriers at 300 K", "program": "The DFT code and BoltzTraP2 26.3.1", "known_error": "In our tests against HSE06 with spin–orbit coupling, r²SCAN's mean masses were 8% off for the electrons of 12 semiconductors and 13% off for the holes of nine, which were mostly too light."}, "notes": ["A carrier's mass is the harmonic mean over directions.", "The distance to the next band is the least at one k-point, among the states within 0.1 eV of the edge.", "Coordinates of k are in the reciprocal axes of the conventional cell.", "The remaining notes are on the crystal's structure and ground state.", "A real form can lie above another if it is made at high pressure or temperature. DFT can also misrank two forms, as r²SCAN puts rutile above anatase, and hcp Co above bcc.", "The gap in r²SCAN is typically 20 to 30% too narrow, by our tests."], "values": {"electron_mass_mₑ": 0.96, "electron_masses_by_direction_mₑ": {"along b": 0.79, "along c": 0.92, "along a": 1.3}, "electron_density_of_states_mass_mₑ": 0.94, "effective_density_of_conduction_states_at_300_K_per_cm3": 2.3e+19, "conduction_bottom_at": "Γ", "distance_to_the_next_conduction_band_eV": 0.37, "hole_mass_mₑ": 1.5, "hole_masses_by_direction_mₑ": {"along c": 0.83, "along b": 1.3, "along a": 14}, "hole_density_of_states_mass_mₑ": 3.0, "effective_density_of_valence_states_at_300_K_per_cm3": 1.3e+20, "valence_top_at": "zone-boundary point k = (0.5, 0, 0)", "distance_to_the_next_valence_band_eV": 0.2}, "structure": {"cell": {"a": 5.79, "b": 11.511, "c": 5.574}, "sites": [["La", "4d", 0.1502, 0.1075, 0.25], ["Ga", "4d", 0.4814, 0.8352, 0.25], ["O", "4c", 0.376, 0.25, 0], ["S", "4d", 0.0998, 0.8452, 0.25], ["S", "4d", 0.3427, 0.5096, 0.25]], "relaxed_in": "r²SCAN", "starting_structure": "a calculated one from the Materials Project"}, "ground_state": {"method": "r²SCAN", "program": "dft", "energy_above_hull_meV_per_atom": 13, "magnetic_order": "none"}, "notes_on_the_results": {"notes": ["The remaining notes are on the crystal's structure and ground state.", "The crystal lies 13 meV per atom above another structure of this formula, one built by analogy with a form of LaGaOSe₂, in space group Pca2_1."]}, "run_times": {"this_property": ["r²SCAN single point with band energies, 6 runs (20 atoms, 24 k-points): from 14 s (bands at 36 k-points) to 55 s (bands at 320 k-points) on 16 vCPUs, summing to 3.3 min.", "r²SCAN single point with band energies (20 atoms, 24 k-points, bands at 1 k-point): 13 s on 4 vCPUs (AMD EPYC).", "BoltzTraP2, band interpolation and Boltzmann transport (20 atoms, 6 bands, 686 irreducible k-points): 15 s on 4 vCPUs (Intel Xeon).", "Together these used 54 vCPU-minutes."]}}